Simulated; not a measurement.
{"step": "CH2CH* → C2H2* + H*", "face": "θ-CuAl₂(001)", "about": "Part of a network of reactions for the thermal atomic layer deposition of CuAl2 on itself. The slab was cut from the crystal at rev-vdW-DF2's lattice (a = 6.044, c = 4.870 Å), and is 7.1 Å thick, with its lowest 55% of atoms held and Al outermost. In rev-vdW-DF2 it had the lowest surface energy of 29 endings of 9 low-index faces that aren't polar, each in its smallest cell, at chemical potentials midway between those of the film's equilibria with its two neighbouring solids. In rev-vdW-DF2's tests of this slab with Cl, CO and an adatom, a finer k-mesh than the energies' moved an energy of adsorption by up to 0.07 eV (5.8%), a wider cell (where the site was the same) by 0.02 eV (1.8%), and more held layers by 0.10 eV (8.0%), where the percentages are of those energies' mean size. The film is taken to be this form of the crystal, though it may grow in another, or be amorphous.", "method": "Plane-wave PAW DFT in our DFT code. rev-vdW-DF2 made the structures and vibrations, from starts that learned potentials proposed, and r²SCAN+rVV10, optB88-vdW and RPBE are single points on those structures. optB88-vdW is close kin to rev-vdW-DF2, so their agreement shows little, and RPBE has no dispersion, so it binds large fragments too weakly. A star marks what is adsorbed. Each fragment is alone in its cell on a clean face, where a film that grows is crowded and rough. Energies are electronic, with no zero-point energy unless they say so. The slab is Al64Cu24, with its lowest 48 atoms held, in a cell of 1.46 nm² by 22.5 Å, with a dipole correction. Its k-mesh is 3×3 for structures and 3×3 for energies, which are extrapolated from a Gaussian smearing of 0.2 eV. Each energy had a search for lower electronic states. rev-vdW-DF2's also tested for a magnet, and the other methods have spin only where it found one. Wavenumbers are with the slab held still, so by the reduced mass the stretch of a bond to one of its atoms is too low, by up to about half where that atom is much the lighter. Reactants and products are each at their lowest found, and apart, from runs that aren't among those timed here. Atoms count as bonded within 1.22 times the sum of their covalent radii plus 0.1 Å, and hollows of different stacking aren't told apart.", "search": "The learned potential PET-MAD began 18 scans and 40 guesses with the bonds half made, and refined the lowest, which it also tried at 24 other places. Another learned potential climbed from 32 copies of the lowest tops. DFT tried 1 of the lowest paths, and a lower one may exist. Moves between sites and conformers are taken to be faster than the step. One calculator jumped between all these structures, which is the likely cause of any warning on its trajectory's energy.", "known_errors": ["Against 15 barriers of small molecules on Ru, Rh, Ir and NiAl, derived from measurements (three are those of functionals that match molecular beams, one of them RPBE), the mean absolute error was 0.41 eV (46% of the mean size) in rev-vdW-DF2, 0.50 (55%) in r²SCAN+rVV10, 0.35 (39%) in optB88-vdW and 0.16 (18%) in RPBE. On average rev-vdW-DF2 put the 7 from the gas 0.56 eV (77%) too low, the 5 splittings on the surface 0.29 eV (31%) too low and the 3 recombinations 0.28 eV (22%) too high. In rev-vdW-DF2, 29 differences between them of over 0.2 eV (0.87 on average) were 58% off, and 86% had the right sign. So rev-vdW-DF2 missed our pass mark (0.2 eV and 25%, with differences under 50% off and 85% right in sign). RPBE met it. Trends between faces are barely tested. No measured case had a halogen, a precursor or a large ligand, or was on Mo or a silicide.", "A random 162 steps were searched again on PET-MAD alone, about three times as hard and from another seed. In rev-vdW-DF2 its top was over 0.1 eV lower (about 14% of a typical barrier) in 24, and that much higher in 11. Only 10 of the lower ones were converged saddles that lead to the products, and those were at most 0.5 eV lower.", "As a test of the program alone, VASP made r²SCAN+rVV10 single points on the same structures for 1099 steps of smaller fragments without spin. Its barriers differed from our DFT code's by a mean 0.004 eV (0.6% of their mean size), and by at most 0.03."], "outcome": "The top is a saddle that was converged on DFT's forces, with a negative curvature along its mode. DFT relaxations from its two sides gave the structures before and after it. Those could stop at 0.05 eV/Å, so either may be a shelf and no true minimum.", "top_above_the_reactants_eV": {"rev-vdW-DF2": 1.22, "r²SCAN+rVV10": 1.33, "optB88-vdW": 1.17, "RPBE": 1.26, "range": "0.16 eV, 13% of their mean size (0.16 eV without RPBE)"}, "reaction_energy_eV": {"rev-vdW-DF2": 0.85, "r²SCAN+rVV10": 0.89, "optB88-vdW": 0.81, "RPBE": 0.85, "range": "0.08 eV, 9% of their mean size (0.08 eV without RPBE)", "signs": "agree"}, "rates": {"about": "By transition-state theory, at kT/h over the highest in free energy of the top and the two sides, with no tunnelling, diffusion or count of equivalent paths. Where two fragments meet, a constant is per site, and is to be multiplied by both coverages. The adsorbate's atoms vibrate harmonically on a rigid slab, with imaginary modes and those under 50 cm⁻¹ raised to that, which understates the entropy of what is loosely bound.", "°C": [200, 300, 400], "forward": {"rev-vdW-DF2_zero_point_change_to_the_top_eV": -0.16, "rev-vdW-DF2_prefactor_over_the_top_at_300_°C_per_s": "1.1e+13", "log10_rate_constant_per_s": {"rev-vdW-DF2": [1.7, 3.7, 5.2], "r²SCAN+rVV10": [0.5, 2.7, 4.3], "optB88-vdW": [2.2, 4.2, 5.6], "RPBE": [1.3, 3.4, 4.9], "range": [1.7, 1.5, 1.3], "range_without_RPBE": [1.7, 1.5, 1.3]}}, "backward": {"rev-vdW-DF2_zero_point_change_to_the_top_eV": -0.02, "rev-vdW-DF2_prefactor_over_the_top_at_300_°C_per_s": "3.8e+12", "log10_rate_constant_per_s": {"rev-vdW-DF2": [8.9, 9.5, 10.0], "r²SCAN+rVV10": [8.1, 8.9, 9.4], "optB88-vdW": [9.0, 9.6, 10.1], "RPBE": [8.5, 9.2, 9.7], "range": [0.9, 0.7, 0.7], "range_without_RPBE": [0.9, 0.7, 0.7]}}}, "in_rev-vdW-DF2": {"apart": {"CH2CH*": "C to 2 Al; C to 1 Al", "C2H2*": "C to 2 Al (×2)", "H*": "H to 1 Al"}, "along_the_path": {"before": {"eV_against_the_top_on_the_structures_mesh": -0.95, "parting_C3–H5_Å": 1.11, "bonded": "C to 2 Al; C to 1 Al"}, "top": {"eV_against_the_top_on_the_structures_mesh": 0.0, "parting_C3–H5_Å": 1.82, "bonded": "C to 2 Al; C to 1 Al; H to 1 Al"}, "after": {"eV_against_the_top_on_the_structures_mesh": -0.25, "parting_C3–H5_Å": 2.85, "bonded": "C to 2 Al (×2); H to 1 Al"}}, "at_the_top": {"bonds_to_the_slab_Å": {"C1–Al(s)": [2.05, 2.1], "C3–Al(s)": [1.99], "H5–Al(s)": [1.69]}, "own_bonds_Å": {"C1–H2": 1.11, "C1–C3": 1.42, "C3–H4": 1.1}, "bader_charge_e": -2.28, "bader_charges_e": {"C1": -1.11, "H2": 0.01, "C3": -0.65, "H4": 0.04, "H5": -0.56}, "work_function_eV": {"clean": 4.06, "with_it": 4.02}, "largest_move_of_a_slab_atom_Å": 0.69, "wavenumbers_cm-1": "592i 251 282 329 420 502 666 681 885 1011 1164 1205 1398 2906 2974", "structure_Å": "C1 0.00 0.00 1.63; H2 -0.30 -0.59 2.51; C3 0.22 1.39 1.83; H4 0.24 1.79 2.85; H5 -1.35 2.29 1.65; Al(s) -1.34 -0.29 0.10; Al(s) 1.41 -0.89 0.35; Al(s) 1.02 2.32 0.27; Al(s) -2.18 2.91 0.31"}}, "run_times": ["a search for a fragment's poses with the learned potential PET-MAD (93 atoms): 137 s on 16 vCPUs (AMD EPYC).", "a search for a step's saddles with the learned potential PET-MAD (93 atoms): 890 s on 16 vCPUs (AMD EPYC).", "rev-vdW-DF2 search for a saddle and its ends in our DFT code, with the learned potential PET-MAD choosing the steps (93 atoms): 605 s on 16 vCPUs (AMD EPYC).", "rev-vdW-DF2 relaxation of a slab in our DFT code (88 atoms): 45 s on 16 vCPUs (AMD EPYC).", "rev-vdW-DF2 single point on a slab in our DFT code, with a search for lower electronic states, 3 runs (88 to 93 atoms): 23 to 221 s each on 16 vCPUs (AMD EPYC).", "r²SCAN+rVV10 single point on a slab in our DFT code, with a search for lower electronic states, 2 runs (88 to 93 atoms): 96 to 154 s each on 16 vCPUs (AMD EPYC).", "optB88-vdW single point on a slab in our DFT code, with a search for lower electronic states, 2 runs (88 to 93 atoms): 29 to 40 s each on 16 vCPUs (AMD EPYC).", "RPBE single point on a slab in our DFT code, with a search for lower electronic states, 2 runs (88 to 93 atoms): 28 to 32 s each on 16 vCPUs (AMD EPYC).", "searches for saddles and their ends with a learned potential, and not DFT (93 atoms): 17 s on one shared H100.", "rev-vdW-DF2 force constants of an adsorbate by finite differences in our DFT code (93 atoms): 610 s on 16 vCPUs (AMD EPYC)."]}